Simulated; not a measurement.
{"guest": "Cl", "face": "NiAl(100)", "about": "Cl in place of Ni, from the face inwards. That bears on whether it gathers at the face of a growing film of NiAl, or is buried in it. The face was cut from the crystal with a = 2.88 Å, with Al outermost.", "method": "Plane-wave PAW DFT in VASP 6.6.1, with its usual datasets at 450 eV. rev-vdW-DF2 made the structures, from the proposals of the learned potential PET-MAD. RPBE, BEEF-vdW and r²SCAN+rVV10 are single points on those, with all lengths scaled to each one's own lattice. The face is an ideal one, in a small cell with no other defect, and energies are electronic unless they say otherwise. The slab is Al40Ni32, 11.5 Å thick with its lowest 24 atoms held, in a cell of 0.66 nm² by 25 Å. Its k-mesh is 3×3 for structures and 4×4 shifted for energies, which are extrapolated from a Gaussian smearing of 0.2 eV, and have a dipole correction. The slab's runs have no spin, and each state was tested for a magnet from one start in rev-vdW-DF2. Against rev-vdW-DF2's, lengths are +1.3% in RPBE, +0.7% in BEEF-vdW, -0.7% in r²SCAN+rVV10. The guest is counted from HCl less ½ H2, in the gas, and the atom that it replaces from ferromagnetic solid Ni, which needn't be in equilibrium with this compound.", "search": "One Ni atom was replaced in each of 2 of its planes. At each site, PET-MAD relaxed 32 starts up to 1.5 Å off the site, and DFT the lowest one or two that stayed within 2.4 Å of it and left the other atoms on theirs. Any structure in which whole planes of the film had slid was set aside, even if lower, since these values are for the unfaulted film. The guest may be lower between the atoms, on top of the face, or where a neighbour has filled the site, none of which is sought here, and nor is any barrier.", "known_errors": ["Our check against measurements, mostly quoted ones, had only lone atoms in pure metals, with no halogen and only two on a lattice site. It added the interstitials' zero-point energies. For the deepest H's energy against the enthalpy of solution in the bulk, in 14 cases (H), rev-vdW-DF2 was off by a mean 0.11 eV (24% of their mean size), and by 21% in the changes between them, which met our mark. The first figure is 42% in RPBE, 52% in BEEF-vdW and 23% in r²SCAN+rVV10. For the face's state against the deepest, beside the enthalpy of segregation, in 15 cases (C, S, Si and H), rev-vdW-DF2 was off by a mean 0.29 eV (23% of their mean size), and by 56% in the changes between them, which missed our mark. The first figure is 25% in RPBE, 25% in BEEF-vdW and 30% in r²SCAN+rVV10. Those on a lattice site were off by 0.70 eV (50%) and 0.75 eV (79%), against measurements that we had marked beforehand as weak.", "In random samples, the differences between a case's states and tops moved by a mean 0.01 eV (1% of their mean size) and at most 0.10 eV, in 174 cases, with two more k-points each way in rev-vdW-DF2. Lone atoms' formation energies then moved by a mean 0.01 eV (1% of their mean size) and at most 0.14 eV, in 171 cases. The Bader charges' grid wasn't tested.", "Our DFT code, a second code with its own datasets, differed on the energies between states and tops by a mean 0.02 eV (1% of their mean size) and at most 0.14 eV, in 122 cases, and in r²SCAN+rVV10 by a mean 0.02 eV (1% of their mean size) and at most 0.15 eV, in 122 cases. It didn't repeat the formation energies.", "On lattice sites, a larger slab moved those differences in rev-vdW-DF2 by a mean 0.11 eV (13% of their mean size) and at most 0.53 eV, in 18 cases, and the formation energies by a mean 0.09 eV (5% of their mean size) and at most 0.59 eV, in 20 cases.", "Between the atoms, a larger slab moved those differences in rev-vdW-DF2 by a mean 0.08 eV (4% of their mean size) and at most 0.37 eV, in 9 cases, and the formation energies by a mean 0.05 eV (4% of their mean size) and at most 0.20 eV, in 9 cases.", "With three times the starts, on the same potential, 1 of 119 states and 1 of 15 tops were new or over 0.05 eV lower."], "sites": [{"site_under_the_outermost_atoms_Å": 1.4, "the_guest_lies": "in the site", "formation_energy_eV": {"rev-vdW-DF2": 3.51, "RPBE": 4.14, "BEEF-vdW": 3.89, "r²SCAN+rVV10": 4.32, "range": "0.81 eV, 20% of their mean size", "signs": "agree"}, "energy_over_that_at_4.3_Å_eV": {"rev-vdW-DF2": -0.39, "RPBE": -0.35, "BEEF-vdW": -0.39, "r²SCAN+rVV10": -0.22, "range": "0.17 eV, 50% of their mean size", "signs": "agree"}, "in_rev-vdW-DF2": {"move_off_the_site_Å": 0.15, "height_over_the_clean_face's_outermost_atoms_Å": -1.5, "nearest_neighbours_Å": {"Al": [2.54, 2.57, 2.57, 2.6, 2.64, 2.66, 2.66, 2.68], "Ni": [2.83, 2.98, 2.98, 3.03, 3.03]}, "bader_charge_e": -1.19, "largest_move_of_a_film_atom_Å": 0.28, "it_and_its_neighbours_Å": "Cl 0.00 0.00 -1.50; Al 2.15 0.00 -2.84; Al -0.04 -2.19 -2.84; Al -0.05 2.19 -2.84; Al -2.23 0.00 -2.83; Al 1.97 0.00 0.25; Al -0.05 -2.01 0.23; Al -0.05 2.02 0.23; Al -2.06 0.00 0.22; Ni -0.05 0.00 -4.33; Ni 2.08 -2.12 -1.32; Ni 2.08 2.13 -1.32; Ni -2.16 -2.12 -1.33; Ni -2.16 2.12 -1.33"}}, {"site_under_the_outermost_atoms_Å": 4.3, "the_guest_lies": "in the site", "formation_energy_eV": {"rev-vdW-DF2": 3.9, "RPBE": 4.49, "BEEF-vdW": 4.28, "r²SCAN+rVV10": 4.55, "range": "0.65 eV, 15% of their mean size", "signs": "agree"}, "in_rev-vdW-DF2": {"move_off_the_site_Å": 0.4, "height_over_the_clean_face's_outermost_atoms_Å": -3.91, "nearest_neighbours_Å": {"Al": [2.51, 2.51, 2.52, 2.52, 2.77, 2.77, 2.77, 2.77], "Ni": [2.86, 3.0, 3.0, 3.0, 3.0]}, "bader_charge_e": -1.15, "largest_move_of_a_film_atom_Å": 0.32, "it_and_its_neighbours_Å": "Cl 0.00 0.00 -3.91; Al 0.00 -2.19 -2.69; Al -2.19 0.00 -2.69; Al 2.20 0.00 -2.69; Al 0.00 2.20 -2.69; Al 0.00 -2.08 -5.73; Al -2.08 0.00 -5.73; Al 2.09 0.00 -5.73; Al 0.00 2.09 -5.73; Ni 0.00 0.01 -1.05; Ni -2.11 -2.11 -4.24; Ni 2.11 -2.10 -4.24; Ni -2.11 2.11 -4.24; Ni 2.11 2.11 -4.24"}}], "doubts": ["Some of these results are doubtful; see the notes after them."], "notes_on_the_results": {"doubts": ["The clean slab may be a magnet, as its test with spin gave no usable energy.", "The state at 1.4 Å isn't the lowest that was found. A structure with the guest over 2.4 Å from the site lies 4.65 eV lower, in rev-vdW-DF2 on the structures' mesh, and such structures weren't sought for themselves."]}, "run_times": ["rev-vdW-DF2 single points on a crystal at several volumes in VASP, 2 runs (1 to 2 atoms): 356 to 381 s each on 16 vCPUs (AMD EPYC).", "RPBE single points on a crystal at several volumes in VASP, 2 runs (1 to 2 atoms): 28 to 41 s each on 16 vCPUs (AMD EPYC).", "BEEF-vdW single points on a crystal at several volumes in VASP, 2 runs (1 to 2 atoms): 380 to 385 s each on 16 vCPUs (AMD EPYC).", "r²SCAN+rVV10 single points on a crystal at several volumes in VASP, 2 runs (1 to 2 atoms): 86 to 106 s each on 16 vCPUs (AMD EPYC).", "a search with the learned potential PET-MAD, 3 runs (72 atoms): 48 to 149 s each on 16 vCPUs (AMD EPYC, Intel Xeon).", "rev-vdW-DF2 relaxation of a slab in VASP, with the learned potential PET-MAD choosing the steps, 6 runs (72 atoms): 341 to 1,255 s each on 16 vCPUs (AMD EPYC, Intel Xeon).", "rev-vdW-DF2 single point on a slab in VASP, with Bader's charges by critic2, 3 runs (72 atoms): 500 to 591 s each on 16 vCPUs (AMD EPYC, Intel Xeon).", "RPBE, BEEF-vdW and r²SCAN+rVV10 single points on a slab in VASP, 3 runs (72 atoms): 2,121 to 3,416 s each on 16 vCPUs (AMD EPYC, Intel Xeon).", "rev-vdW-DF2 test for spin in VASP, 3 runs (72 atoms): 4,765 to 7,003 s each on 16 vCPUs (AMD EPYC).", "rev-vdW-DF2 relaxation of a molecule, and its single points in four functionals, in VASP, 2 runs (2 atoms): 132 to 182 s each on 16 vCPUs (AMD EPYC)."]}